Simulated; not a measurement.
{"material": "amorphous SiO₂/largely crystalline HfO₂ with an oxide layer of 50% Ge and 50% Lu", "family": "dipole layers between amorphous silica and largely crystalline hafnia", "design": {"dopant": "Ge", "codopant": "Lu", "share": 50}, "added_cations_1e14_per_cm2": {"Ge": 3.63, "Lu": 3.63}, "method": "Learned potentials made this structure. NEP89 quenched the two films, and PET-MAD relaxed them, and then, with every mass set to 25 u, melted the middle of the stack at 5000 K, held it at 3200 K for 4.5 ps, cooled it to 1400 K in 9 ps and then to 100 K, and relaxed it. r²SCAN at 500 eV (PAW, Γ point, dipole correction) then relaxed it for up to 12 steps, towards 0.12 eV/Å. Atoms tagged 0 stayed where the potentials put them, and those tagged 2 moved as one body. The undoped stacks' and crystalline oxides' values were calculated beforehand in the DFT code, with the same PAW files. A threshold shift is the vacuum step of a blank, which is the same stack with a layer of HfO₂, less this stack's.", "check_against_measurements": "This method missed its check: for six elements, differences between mean shifts were 0.32 V off, where 0.25 was allowed and predicting no change gives 0.44. That supports a large change's direction, and not its size. The other quantities are unchecked. No measured shift was compared for Ge. No measured shift was compared for Lu.", "limits": "There is no silicon channel, gate metal or fixed charge, and the layer was put at the interface by hand. The potentials have no explicit long-range electrostatics. PET-MAD's energies favour large dipoles more than r²SCAN's do, so it probably exaggerates differences between layers. The slab's free faces can set its gap. The melt's height is fixed by an assumed volume for each oxide, which the added thickness mostly repeats.", "note": "This is one small glass. Its step scatters from glass to glass by 0.6 to 1.2 V, depending on the layer, so only the mean of many is a prediction. A state's shares are as the DFT code divides it among the atoms, and another division would give other shares.", "zero_of_the_shifts": "The blank only adds HfO₂ to HfO₂, which should shift nothing, yet its vacuum step lies 0.26 ± 0.05 V from that of the stack with no layer, for an unknown cause. So the zero of these shifts is unsure by about that much, and those from the blank were mostly more negative than the measured ones. This layer's mean shift is negative from the blank and positive from the stack with no layer, so the calculation doesn't show which way it moves a threshold.", "threshold_shift_of_all_cells_V": {"mean": -0.124, "standard_error": 0.075, "cells": 124, "mean_from_the_stack_with_no_layer": 0.142}, "r2SCAN": {"vacuum_step_hafnia_less_silica_eV": -2.244, "slab_gap_eV": 3.635, "highest_filled_state_shares": {"Si": 0.01, "O": 0.91, "Hf": 0.0, "Ge": 0.01, "Lu": 0.07}, "lowest_empty_state_shares": {"Si": 0.0, "O": 0.39, "Hf": 0.61, "Ge": 0.0, "Lu": 0.0}, "threshold_shift_V": 0.826, "largest_force_left_eV_per_angstrom": 0.104, "dopants": {"Ge": {"effective_coordination_number": 3.94, "oxygen_bond_angstrom": 1.75, "share_of_its_oxygens_on_Si": 0.47, "share_of_its_oxygens_on_Hf": 0.27}, "Lu": {"effective_coordination_number": 4.91, "oxygen_bond_angstrom": 2.171, "share_of_its_oxygens_on_Si": 0.26, "share_of_its_oxygens_on_Hf": 0.58}}, "Si_O_Si_bridges": 40, "oxygens_on_one_Si": 16, "O_O_bonds": 0}, "structure_from_the_learned_potentials": {"cell_angstrom": [10.5, 10.5, 29.0], "elements": "Si O O Si Si Si Si O O Si Si O Si O O O O O O Si O O Si O O O O Si O Si O Si O O O O O O Si O O O Si O Si O Si Si O Si O Si Si O O Si O O O O O O O Si O Si O O O O O O O O O Hf Hf Hf O O O Hf O Hf O Hf O Hf Hf Hf O O O Hf O O Hf Hf O O Hf Hf O O O Hf O O Hf O O Hf O O O O O Hf Hf O O Hf O O Hf O O Hf Hf O O O O O O O O O O O Hf O O O O O O O Ge Lu Lu Ge O O Ge O O Lu O O Ge O Lu O O O", "tags": "0001100000110101011101100110010111110111010011111000110111100100101010101212122222122221221121121121212111221112112121221122122221112112112111221111111111111111111111", "positions_angstrom": [[0.76, 0.581, 5.802], [4.452, 4.374, 7.968], [8.65, 3.185, 6.691], [3.355, 3.712, 11.903], [8.916, 5.748, 9.753], [4.683, 7.5, 6.501], [5.706, 1.906, 5.894], [0.191, 9.733, 6.508], [2.17, 0.05, 5.149], [8.631, 1.666, 6.102], [7.23, 9.268, 12.975], [4.513, 7.988, 10.334], [9.533, 9.768, 7.651], [8.82, 0.938, 15.571], [4.379, 6.017, 5.888], [8.298, 5.386, 11.206], [1.183, 1.844, 6.727], [0.407, 2.063, 13.903], [8.723, 8.777, 13.314], [0.768, 3.492, 13.264], [5.341, 3.475, 5.63], [5.691, 10.028, 9.143], [3.006, 7.386, 16.584], [3.704, 10.429, 7.404], [3.813, 7.754, 7.857], [4.807, 10.353, 11.612], [10.114, 6.868, 9.705], [9.352, 4.511, 7.295], [2.787, 3.875, 5.991], [7.256, 0.628, 15.296], [4.206, 8.718, 5.511], [2.652, 4.455, 15.582], [10.254, 9.603, 9.088], [9.626, 3.672, 15.816], [2.931, 6.141, 15.512], [7.028, 0.21, 13.743], [7.197, 1.58, 5.351], [6.912, 9.093, 11.375], [3.235, 4.392, 9.041], [6.184, 8.275, 13.717], [8.646, 0.603, 7.344], [3.833, 3.837, 10.383], [1.56, 3.396, 6.938], [2.054, 3.38, 8.484], [3.287, 7.488, 9.351], [1.737, 3.394, 11.988], [0.315, 8.342, 9.958], [3.757, 1.03, 11.287], [1.915, 8.271, 9.676], [7.62, 7.162, 7.65], [9.89, 1.242, 5.109], [4.726, 0.668, 8.434], [5.481, 9.293, 10.594], [4.116, 2.303, 12.252], [8.622, 8.436, 7.647], [10.313, 8.528, 13.059], [7.557, 6.548, 9.164], [3.894, 1.309, 9.67], [3.634, 5.054, 12.676], [9.582, 4.357, 8.891], [0.354, 4.46, 6.659], [0.041, 8.733, 11.47], [4.675, 0.869, 5.174], [4.265, 4.461, 6.343], [0.351, 7.088, 13.509], [3.661, 10.243, 5.779], [2.826, 5.928, 9.392], [8.454, 5.859, 7.066], [7.534, 5.042, 20.374], [5.608, 1.663, 7.511], [3.913, 3.545, 15.274], [6.298, 7.531, 6.763], [7.316, 2.732, 18.816], [6.597, 1.491, 23.889], [4.974, 8.628, 19.976], [5.159, 1.49, 22.363], [6.018, 1.438, 17.9], [10.415, 4.985, 22.359], [6.271, 10.238, 22.076], [9.042, 4.984, 23.827], [3.746, 6.745, 21.884], [10.409, 1.489, 22.36], [9.715, 1.434, 20.146], [5.157, 8.491, 22.369], [3.744, 10.243, 21.881], [7.744, 10.238, 23.461], [9.004, 3.229, 21.876], [3.831, 6.78, 19.73], [7.747, 6.737, 23.462], [7.748, 3.234, 23.459], [0.629, 9.757, 13.76], [2.225, 1.868, 19.695], [3.786, 8.495, 23.841], [1.044, 5.004, 18.509], [7.219, 7.386, 16.344], [8.997, 6.739, 21.877], [3.569, 10.204, 19.753], [8.686, 9.963, 19.755], [1.345, 8.49, 23.888], [10.257, 5.055, 20.258], [2.494, 6.739, 23.466], [8.877, 3.449, 19.792], [6.28, 3.238, 22.068], [6.962, 10.48, 18.935], [9.951, 10.141, 18.276], [3.697, 3.201, 19.815], [1.031, 3.237, 22.068], [6.603, 4.986, 23.889], [0.639, 1.327, 18.554], [2.495, 4.94, 19.829], [4.938, 4.927, 20.239], [2.496, 3.237, 23.462], [7.758, 8.115, 19.034], [2.023, 10.301, 18.395], [1.024, 6.739, 22.075], [2.596, 6.688, 18.013], [1.022, 10.24, 22.075], [8.842, 6.562, 19.748], [2.492, 10.24, 23.465], [9.038, 8.489, 23.832], [8.388, 5.132, 18.28], [6.342, 4.753, 18.58], [3.787, 1.49, 23.838], [3.753, 3.236, 21.88], [5.844, 3.865, 14.905], [6.272, 6.74, 22.078], [1.351, 4.987, 23.888], [10.408, 8.49, 22.361], [5.164, 4.987, 22.365], [1.819, 8.469, 16.36], [10.451, 3.266, 18.468], [10.03, 8.373, 20.247], [8.994, 10.24, 21.874], [2.026, 4.15, 17.009], [4.839, 1.449, 20.215], [6.598, 8.488, 23.891], [2.492, 8.382, 19.965], [4.485, 0.099, 17.907], [1.345, 1.493, 23.89], [4.882, 3.22, 18.16], [6.157, 8.595, 17.791], [9.954, 4.288, 12.855], [3.791, 4.988, 23.833], [9.038, 1.484, 23.834], [1.542, 4.431, 14.387], [4.341, 8.288, 16.631], [2.295, 0.453, 11.678], [8.139, 6.072, 14.164], [2.292, 10.023, 13.19], [2.398, 6.587, 13.396], [8.784, 5.487, 16.266], [6.622, 6.97, 14.736], [6.773, 4.572, 16.498], [7.124, 3.696, 13.346], [8.326, 4.833, 12.849], [2.988, 8.449, 12.987], [3.144, 0.384, 14.422], [2.864, 10.374, 16.341], [6.698, 10.106, 16.44], [0.936, 1.375, 16.531], [10.162, 2.053, 15.489], [5.441, 6.606, 18.389], [0.915, 8.456, 18.488], [5.406, 5.791, 14.566], [6.354, 1.933, 15.817], [10.338, 6.585, 18.031]]}, "structure_after_r2SCAN": {"cell_angstrom": [10.5, 10.5, 29.0], "elements": "Si O O Si Si Si Si O O Si Si O Si O O O O O O Si O O Si O O O O Si O Si O Si O O O O O O Si O O O Si O Si O Si Si O Si O Si Si O O Si O O O O O O O Si O Si O O O O O O O O O Hf Hf Hf O O O Hf O Hf O Hf O Hf Hf Hf O O O Hf O O Hf Hf O O Hf Hf O O O Hf O O Hf O O Hf O O O O O Hf Hf O O Hf O O Hf O O Hf Hf O O O O O O O O O O O Hf O O O O O O O Ge Lu Lu Ge O O Ge O O Lu O O Ge O Lu O O O", "tags": "0001100000110101011101100110010111110111010011111000110111100100101010101212122222122221221121121121212111221112112121221122122221112112112111221111111111111111111111", "positions_angstrom": [[0.76, 0.581, 5.802], [4.452, 4.374, 7.968], [8.65, 3.185, 6.691], [3.425, 3.55, 11.882], [8.947, 5.732, 9.752], [4.683, 7.5, 6.501], [5.706, 1.906, 5.894], [0.191, 9.733, 6.508], [2.17, 0.05, 5.149], [8.631, 1.666, 6.102], [7.287, 8.902, 12.942], [4.554, 7.908, 10.298], [9.533, 9.768, 7.651], [8.978, 0.467, 15.462], [4.379, 6.017, 5.888], [8.433, 5.316, 11.24], [1.183, 1.844, 6.727], [0.665, 1.699, 13.896], [8.792, 8.446, 13.27], [0.838, 3.16, 13.225], [5.341, 3.475, 5.63], [5.709, 10.009, 9.133], [3.207, 6.888, 16.608], [3.704, 10.429, 7.404], [3.813, 7.754, 7.857], [4.876, 10.224, 11.612], [10.14, 6.856, 9.693], [9.352, 4.511, 7.295], [2.787, 3.875, 5.991], [7.392, 0.202, 15.28], [4.206, 8.718, 5.511], [2.73, 4.072, 15.484], [10.272, 9.588, 9.077], [9.772, 3.139, 15.837], [3.066, 5.73, 15.469], [7.054, -0.189, 13.748], [7.197, 1.58, 5.351], [6.925, 8.863, 11.352], [3.252, 4.357, 9.055], [6.321, 7.829, 13.694], [8.646, 0.603, 7.344], [3.878, 3.754, 10.366], [1.56, 3.396, 6.938], [2.054, 3.38, 8.484], [3.303, 7.445, 9.344], [1.806, 3.219, 11.944], [0.344, 8.326, 9.935], [3.789, 0.867, 11.307], [1.942, 8.245, 9.659], [7.62, 7.162, 7.65], [9.89, 1.242, 5.109], [4.726, 0.668, 8.434], [5.53, 9.197, 10.553], [4.171, 2.147, 12.244], [8.622, 8.436, 7.647], [10.384, 8.281, 12.984], [7.583, 6.54, 9.179], [3.874, 1.213, 9.702], [3.735, 4.845, 12.716], [9.582, 4.357, 8.891], [0.354, 4.46, 6.659], [0.087, 8.726, 11.45], [4.675, 0.869, 5.174], [4.265, 4.461, 6.343], [0.398, 6.794, 13.27], [3.661, 10.243, 5.779], [2.85, 5.887, 9.434], [8.454, 5.859, 7.066], [7.715, 4.448, 20.403], [5.608, 1.663, 7.511], [3.996, 3.169, 15.173], [6.298, 7.531, 6.763], [7.501, 2.153, 18.819], [6.765, 0.89, 23.928], [5.156, 8.053, 20.022], [5.326, 0.889, 22.402], [6.222, 0.878, 17.877], [10.582, 4.384, 22.398], [6.439, 9.638, 22.115], [9.209, 4.383, 23.866], [3.913, 6.144, 21.923], [10.577, 0.888, 22.399], [9.89, 0.842, 20.182], [5.324, 7.89, 22.408], [3.911, 9.642, 21.92], [7.912, 9.637, 23.5], [9.171, 2.629, 21.915], [4.015, 6.188, 19.743], [7.915, 6.136, 23.5], [7.915, 2.634, 23.498], [0.727, 9.411, 13.818], [2.37, 1.374, 19.671], [3.953, 7.894, 23.88], [1.208, 4.422, 18.507], [7.411, 6.961, 16.376], [9.165, 6.139, 21.915], [3.771, 9.616, 19.786], [8.859, 9.368, 19.785], [1.513, 7.889, 23.927], [10.44, 4.474, 20.292], [2.662, 6.139, 23.504], [9.043, 2.87, 19.82], [6.448, 2.637, 22.107], [7.138, 9.896, 18.952], [10.11, 9.552, 18.303], [3.889, 2.617, 19.849], [1.198, 2.636, 22.107], [6.77, 4.385, 23.928], [0.784, 0.761, 18.569], [2.696, 4.363, 19.79], [5.126, 4.336, 20.276], [2.664, 2.636, 23.501], [7.935, 7.537, 19.093], [2.192, 9.753, 18.459], [1.191, 6.138, 22.114], [2.804, 6.152, 18.014], [1.189, 9.64, 22.114], [9.021, 5.975, 19.785], [2.66, 9.64, 23.504], [9.205, 7.888, 23.87], [8.564, 4.556, 18.311], [6.511, 4.178, 18.586], [3.955, 0.889, 23.876], [3.92, 2.635, 21.919], [5.945, 3.454, 14.888], [6.44, 6.139, 22.116], [1.518, 4.386, 23.927], [10.576, 7.889, 22.4], [5.331, 4.386, 22.403], [2.016, 7.97, 16.383], [10.612, 2.695, 18.492], [10.212, 7.784, 20.287], [9.161, 9.639, 21.913], [2.089, 3.708, 16.897], [4.996, 0.86, 20.281], [6.765, 7.888, 23.93], [2.681, 7.793, 19.993], [4.664, -0.43, 17.95], [1.512, 0.892, 23.929], [5.054, 2.64, 18.176], [6.358, 8.068, 17.826], [9.918, 3.756, 12.839], [3.958, 4.387, 23.872], [9.205, 0.883, 23.873], [1.564, 4.148, 14.341], [4.553, 7.767, 16.678], [2.354, 0.263, 11.753], [8.309, 5.677, 14.203], [2.371, 9.753, 13.207], [2.439, 6.341, 13.374], [8.94, 4.947, 16.288], [6.804, 6.572, 14.761], [6.93, 4.068, 16.517], [7.127, 3.444, 13.253], [8.394, 4.536, 12.791], [3.07, 8.193, 12.923], [3.252, 0.009, 14.488], [3.02, 9.888, 16.383], [6.877, 9.691, 16.467], [1.06, 0.831, 16.544], [10.352, 1.553, 15.444], [5.636, 6.046, 18.439], [1.095, 7.886, 18.519], [5.574, 5.397, 14.71], [6.503, 1.504, 15.806], [10.518, 6.017, 18.061]]}, "run_times": ["melt and quench of 2 cells with the learned potential PET-MAD, 64 runs (166 atoms): 2,081 to 5,269 s each on 4 vCPUs (AMD EPYC, Intel Xeon).", "r²SCAN relaxation, 128 runs (166 atoms): 111 to 739 s each on 16 vCPUs (AMD EPYC, Intel Xeon).", "HSE06 single point, 4 runs (166 atoms): 415 to 2,049 s each on 16 vCPUs (AMD EPYC, Intel Xeon)."]}